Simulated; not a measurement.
{"formula": "LaNi2Zn5", "space_group": "Immm", "property": "electric field gradients and quadrupole couplings", "method": {"name": "r²SCAN", "program": "our DFT code", "known_error": "In our tests on 74 crystals, 83 quadrupole couplings of various elements lay typically 10% from the measured ones, and within 25% four times in five, though small ones can be far off."}, "notes": ["The gradients are for atoms at rest. Vzz is the tensor's principal value of largest size. A coupling is the size of eQVzz/h, for the isotope's tabulated quadrupole moment Q (Stone, IAEA, INDC(NDS)-0833, 2021). A site's number counts its element's sites in the structure's order.", "The gradient at Ni is less sure than the known error says. In our repeats of gradients over 0.3 × 10²¹ V/m² that passed our other checks, our DFT code's and VASP's sizes differed by over a quarter at 17 of 48 sites of Ni and 12 of 44 of Ir, against 4% of all others."], "caution": "Some of these results are doubtful; see the notes after them.", "structure": {"cell": {"a": 3.895, "b": 7.152, "c": 9.329}, "sites": [["La", "2a", 0, 0, 0], ["Ni", "4j", 0.5, 0, 0.2455], ["Zn", "2d", 0.5, 0, 0.5], ["Zn", "8l", 0, 0.1815, 0.3427]], "relaxed_in": "r²SCAN", "starting_structure": "a calculated one from the Alexandria database"}, "values": {"sites": {"La": {"Vzz_1e21_V_per_m2": 9.99, "asymmetry": 0.35, "Vzz_axis": "along b", "isotope": "139La", "quadrupole_coupling_size_MHz": 49.8, "highest_NQR_line_MHz": 10.5}, "Ni": {"Vzz_1e21_V_per_m2": 0.83, "asymmetry": 0.54, "isotope": "61Ni", "quadrupole_coupling_size_MHz": 3.26, "highest_NQR_line_MHz": 1.71}, "Zn1": {"Vzz_1e21_V_per_m2": -7.25, "asymmetry": 0.06, "isotope": "67Zn", "quadrupole_coupling_size_MHz": 21.4, "highest_NQR_line_MHz": 6.41}, "Zn2": {"Vzz_1e21_V_per_m2": -4.26, "asymmetry": 0.76, "isotope": "67Zn", "quadrupole_coupling_size_MHz": 12.6, "highest_NQR_line_MHz": 3.46}}}, "ground_state": {"method": "r²SCAN", "program": "our DFT code", "energy_above_hull_meV_per_atom": 54, "magnetic_order": "none"}, "notes_on_the_results": {"notes": ["At Ni, Zn1 and Zn2, a coarser mesh of k-points may change the gradient by up to a quarter, or by 0.04 × 10²¹ V/m² where it is small."]}, "run_times": {"this_property": ["Our DFT code, r²SCAN single point with electric field gradients, 2 runs (8 atoms): 15 s (1,536 k-points) and 28 s (3,600 k-points) on 16 vCPUs (AMD EPYC)."]}}